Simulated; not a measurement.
{"formula": "Rb2Hg2SnTe4", "space_group": "C2/m", "property": "point defect", "of": {"defect": "interstitial H"}, "method": {"name": "r²SCAN+rVV10 supercell at one k-point, searched from several starting structures in PBEsol, corrected for its size, and set against HSE06's band edges", "program": "VASP 6.6.1, with our DFT code for the band edges and the permittivity, and pydefect 0.10.1 for the correction"}, "notes": ["Charges from +1 to −1 were calculated, in a supercell of 54 atoms whose images lie 12.1 Å apart. There, at one mean-value k-point, away from Γ, VASP relaxed 13 defect structures with PBEsol, and then, with r²SCAN+rVV10, the best at each charge that the defect held. A relaxation stops, often at its first step in the second functional, once it is predicted to gain under 4 meV more in the first or 8 meV in the second, and that gain is counted. One that runs out of steps may have up to 50 meV left. The size correction (after Kumagai and Oba) uses a static permittivity of 11 to 76 by axis.", "H₂ is taken as no richer than at 1000 K and 1 bar, and all else is at 0 K.", "Only its likeliest places were calculated, so a lower one may have been missed. Only the nearest neighbours are listed, so longer bonds may be left out."], "caution": "The crystal's structure or ground state is in some doubt; see the notes after the results.", "values": {"host_band_gap_eV": 0.75, "stable_charges": [1, -1], "transition_levels": [{"charges": "+1/-1", "above_valence_band_eV": 0.58, "below_conduction_band_eV": 0.16}], "formation_energy_with_fermi_level_at_valence_band_top_eV": {"+1": 0.93, "-1": 2.1}, "formation_energy_with_fermi_level_in_mid_gap_eV": 1.3, "growth_for_these_energies": {"favours_the_defect": "most", "chemical_potentials_from_elements_at_0_K_eV": {"H": -0.71}, "in_equilibrium_with": ["H₂ gas at 1000 K and 1 bar"]}}, "structure": {"cell": {"a": 17.044, "b": 4.646, "c": 8.559, "beta": 109.46}, "sites": [["Rb", "4i", 0.1297, 0, 0.5712], ["Hg", "4i", 0.334, 0, 0.0225], ["Sn", "2a", 0, 0, 0], ["Te", "4i", 0.2006, 0, 0.1894], ["Te", "4i", 0.4922, 0, 0.2533]], "relaxed_in": "r²SCAN+rVV10", "starting_structure": "a calculated one from the Alexandria database"}, "ground_state": {"method": "r²SCAN+rVV10", "program": "our DFT code", "energy_above_hull_meV_per_atom": 28, "magnetic_order": "none"}, "notes_on_the_results": {"notes": ["Aligned by the mean electrostatic potential, HSE06's valence-band top lies 0.16 eV below r²SCAN+rVV10's, and its conduction-band bottom 0.25 eV above r²SCAN+rVV10's, whose gap is 0.34 eV with the supercell's settings. These values leave out spin–orbit coupling, which hardly changes the ground state's gap. Unless it is said below, a deep level stays put while those edges move, so its depth changes by that edge's shift.", "The level (+1/−1) takes more than one electron at once (negative U), and there the charge 0 lies 0.16 eV higher by a hydrogen-like estimate.", "At a charge of +1, it has 1 Te at 1.69 Å. At a charge of −1, it has 1 Te at 1.75 Å.", "H is bonded at −1 as it is at +1, so it isn't a hydride there, and the two electrons are on the host.", "The remaining notes are on the crystal's structure and ground state.", "In r²SCAN+rVV10, a gap as narrow as this crystal's is often half the real one, or less."], "on_the_method": {"known_error": "This sort of defect wasn't checked systematically, but donors' levels deeper than 0.1 eV were 0.4 eV from measured ones on average, and anion vacancies' 0.6 eV; formation energies were 0.5 eV off for Schottky and Frenkel pairs, nearly all in halides, and a like calculation of neutral oxygen vacancies was 0.8 eV off."}}, "run_times": {"this_property": ["Our DFT code, r²SCAN single point, 2 runs (9 atoms): 14 s (36 k-points) and 34 s (135 k-points) on 4 vCPUs (Intel Xeon).", "Our DFT code, r²SCAN single point with band energies, 2 runs (9 atoms, 80 k-points): 13 s (bands at 63 k-points) and 17 s (bands at 142 k-points) on 16 vCPUs (Intel Xeon).", "Our DFT code, r²SCAN single point with band energies, 2 runs (9 atoms, 80 k-points): 36 s (bands at 4 k-points) and 46 s (bands at 30 k-points) on 4 vCPUs (Intel Xeon).", "Our DFT code, HSE06 single point with band energies (9 atoms, 72 k-points, bands at 7 k-points): 3.4 min on 32 vCPUs (Intel Xeon).", "Our DFT code, r²SCAN DFPT Γ-point phonons, permittivity and Born charges with their ground state (9 atoms, 80 k-points, 640-point k-mesh for the density and further k-points of its own for the field's response): 5.3 min on 16 vCPUs (Intel Xeon).", "Our DFT code, r²SCAN DFPT Γ-point phonons with their ground state (9 atoms, 288 k-points): 3.2 min on 16 vCPUs (Intel Xeon).", "pydefect, finite-size charge corrections, 13 runs: 2 to 3 s each on 4 vCPUs (AMD EPYC), summing to 31 s.", "Its runs, timed or not, include those on the perfect crystal, and any on an element, but not those behind its hull of competing phases."]}}